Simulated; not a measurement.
{"formula": "C9H8INO2S", "space_group": "P-1", "property": "relaxed structure and formation energy", "method": {"name": "r²SCAN+rVV10", "program": "dft", "known_error": "On molecular and organic crystals with hydrogen in our tests, none with a Hubbard U, it put 14 formation energies 0.1 eV per atom below their measured enthalpies, and made volumes 5% too small, on average. Its competing phases and elements may have used any of our builds. Put on one zero, their energies agreed within 0.13 meV per atom in nine of ten, but about one magnetic run in fifty ended in another state."}, "notes": ["The values with spin–orbit coupling rest on a further run, with no atom moved. All the others leave it out.", "The hull is built from a list of measured and predicted phases of these elements, in the same method. Most of those were relaxed by a learned potential and then loosely by DFT, which in a few left the potential's cell as it was.", "The formation energy leaves out zero-point energy, which matters with so much hydrogen.", "The cohesive energy is relative to free atoms, and not to free molecules.", "An organic compound can lie far above the hull and still keep, since its bonds change only over high barriers.", "The groups are judged by their atoms' distances, and leave out bonds to metals.", "A label such as C1 counts that element's sites, in the structure's order.", "The formation energy is relative to graphite, H₂ molecules, O₂ molecules, N₂ molecules, orthorhombic S₈ and solid I₂.", "Our list of phases has no other structure of this formula, so none was compared.", "In a crystal of molecules, the gap in r²SCAN+rVV10 was typically 35 to 45% narrower than by G₀W₀ in our tests."], "structure": {"cell": {"a": 4.176, "b": 9.198, "c": 13.615, "alpha": 87.54, "beta": 82.3, "gamma": 86.71}, "sites": [["C", "2i", 0.0891, 0.1809, 0.068], ["C", "2i", 0.0492, 0.6923, 0.9889], ["C", "2i", 0.149, 0.281, 0.5676], ["C", "2i", 0.3018, 0.2442, 0.6523], ["C", "2i", 0.301, 0.65, 0.134], ["C", "2i", 0.3464, 0.1012, 0.6876], ["C", "2i", 0.4034, 0.5089, 0.6875], ["C", "2i", 0.4195, 0.3492, 0.711], ["C", "2i", 0.4512, 0.7186, 0.2097], ["H", "2i", 0.1352, 0.3815, 0.9794], ["H", "2i", 0.0984, 0.892, 0.9008], ["H", "2i", 0.1992, 0.2226, 0.1288], ["H", "2i", 0.2747, 0.1182, 0.0209], ["H", "2i", 0.2549, 0.5661, 0.7477], ["H", "2i", 0.2373, 0.6288, 0.9431], ["H", "2i", 0.3008, 0.5331, 0.6188], ["H", "2i", 0.3565, 0.4476, 0.3197], ["O", "2i", 0.1948, 0.7498, 0.0694], ["O", "2i", 0.2759, 0.5194, 0.1298], ["N", "2i", 0.0179, 0.3104, 0.4991], ["S", "2i", 0.4738, 0.9057, 0.2077], ["I", "2i", 0.2208, 0.9154, 0.6259]], "relaxed_in": "r²SCAN+rVV10", "before_relaxation": {"source": "a measured one from the Crystallography Open Database", "space_group": "P-1", "cell": {"a": 4.313, "b": 9.435, "c": 13.821, "alpha": 87.74, "beta": 84.4, "gamma": 86.17}, "sites": [["C", "2i", 0.046, 0.1831, 0.0701], ["C", "2i", 0.0669, 0.6945, 0.9879], ["C", "2i", 0.1475, 0.2777, 0.5666], ["C", "2i", 0.3038, 0.2436, 0.6528], ["C", "2i", 0.3046, 0.6503, 0.1351], ["C", "2i", 0.3505, 0.1064, 0.6876], ["C", "2i", 0.3939, 0.5037, 0.6845], ["C", "2i", 0.4183, 0.3469, 0.7102], ["C", "2i", 0.4497, 0.7166, 0.2118], ["H", "2i", 0.1052, 0.3629, 0.9889], ["H", "2i", 0.1287, 0.864, 0.8982], ["H", "2i", 0.1698, 0.2147, 0.1181], ["H", "2i", 0.171, 0.1182, 0.0283], ["H", "2i", 0.2195, 0.5483, 0.7229], ["H", "2i", 0.2198, 0.636, 0.9485], ["H", "2i", 0.3645, 0.5175, 0.6167], ["H", "2i", 0.4179, 0.4548, 0.3025], ["O", "2i", 0.2082, 0.7471, 0.0699], ["O", "2i", 0.2775, 0.5237, 0.1309], ["N", "2i", 0.0199, 0.3059, 0.4995], ["S", "2i", 0.4678, 0.9, 0.2087], ["I", "2i", 0.2276, 0.9235, 0.6274]]}}, "values": {"formation_energy_eV_per_atom": -0.131, "energy_above_hull_meV_per_atom": 296, "cohesive_energy_eV_per_atom": 4.82, "band_gap_eV": 2.89, "gap_is_direct": false, "least_direct_gap_eV": 3.05, "density_g_per_cm3": 2.06, "volume_Å3_per_atom": 11.75, "magnetic_order": "none", "formation_energy_with_spin_orbit_eV_per_atom": -0.13, "band_gap_with_spin_orbit_eV": 2.87, "least_direct_gap_with_spin_orbit_eV": 2.99, "covalent_groups_of_non_metals_per_formula_unit": {"C9H8INO2S": 1}, "dimensions_of_bonding": 0, "is_polar": false, "nearest_neighbours_Å": {"C–H": 1.09, "C–N": 1.16, "C–O": 1.22, "C–C": 1.38, "C–S": 1.7, "C–I": 2.06}, "neighbours": {"C1 and C7": "3 H at 1.09 Å and 1 C at 1.49 to 1.50 Å", "C2": "2 H at 1.09 Å (108° apart), 1 O at 1.45 Å and 1 C at 1.50 Å (O–C–C 108°)", "C3": "1 N at 1.16 Å and 1 C at 1.41 Å (N–C–C 179°)", "C4 and C8": "3 C at 1.38 to 1.49 Å", "C5": "2 O at 1.22 and 1.34 Å and 1 C at 1.46 Å", "C6": "1 C at 1.39 Å, 1 S at 1.70 Å (C–C–S 111°) and 1 I at 2.06 Å", "C9": "2 C at 1.38 and 1.46 Å (127° apart) and 1 S at 1.73 Å", "H1, H2, H3, H4, H5, H6, H7 and H8": "1 C at 1.09 Å", "O1": "2 C at 1.34 and 1.45 Å (116° apart)", "O2": "1 C at 1.22 Å", "N": "1 C at 1.16 Å", "S": "2 C at 1.70 and 1.73 Å (92° apart)", "I": "1 C at 2.06 Å"}, "lowest_mixture_of_other_formulas": [{"formula": "C", "share_of_atoms": 0.409}, {"formula": "H2O", "space_group": "R-3", "share_of_atoms": 0.273, "formation_energy_eV_per_atom": -1.067, "structure_is_from": "the Materials Project"}, {"formula": "NH4I", "space_group": "P4/nmm", "share_of_atoms": 0.273, "formation_energy_eV_per_atom": -0.499, "structure_is_from": "the Materials Project"}, {"formula": "S", "share_of_atoms": 0.045}], "energy_above_that_mixture_meV_per_atom": 296}, "measured": ["Measured at 298 K: a = 4.313 Å, b = 9.435 Å, c = 13.821 Å, α = 87.74°, β = 84.40° and γ = 86.17° (Moncol et al., Acta Crystallographica E, 2007; COD 2215172). The relaxed volume is 7.4% smaller. In the measured cell, the relaxed fractional coordinates put every atom but H within 0.19 Å of its measured place, and every H within 0.45 Å. A measured place of H is often rough, above all where it was found with X-rays, which hardly see H and put it too near the atom that it is bonded to.", "Measured: volume 12.69 Å³/atom (298 K, diffraction)."], "notes_on_the_results": {"notes": ["DFT reaches this structure both by itself and after a learned potential has taken the relaxation's first steps. No distortion of lower symmetry was looked for, except any that an order of spins or orbitals brings, so the crystal may be unstable against one.", "Its volume ends 7% smaller than in the measured structure from which it began. The calculation leaves out thermal and zero-point expansion.", "The strongest bonds, judged by their lengths, form separate C₉H₈O₂NSI groups, and the shortest contact between those is H–H at 2.36 Å. Between atoms other than H it is N–I at 3.03 Å.", "No moments survive from a start with parallel spins.", "The band gap is indirect, from the zone-boundary point k = (0.5, 0, 0.5) to Γ. The least direct gap lies at a point near k = (−0.1, 0.19, 0.14). Here k is in the reciprocal axes of the conventional cell."]}, "run_times": {"relaxation_and_ground_state": ["The learned potential PET-MAD, first guess at the structure, which DFT may not use (44 atoms): 30 s on 4 vCPUs (AMD EPYC).", "r²SCAN+rVV10 single point, 3 runs (44 atoms): from 8 s (16 k-points) to 16 s (20 k-points, spin-polarised) on 16 vCPUs (AMD EPYC), summing to 35 s.", "r²SCAN+rVV10 relaxation, 5 runs (44 atoms): from 10 s (20 k-points, 2 steps) to 34 s (20 k-points, 15 steps) on 16 vCPUs (AMD EPYC), summing to 97 s.", "r²SCAN+rVV10 single point with band energies, 3 runs (44 atoms, 20 k-points): from 12 s (bands at 15 k-points) to 22 s (bands at 107 k-points) on 16 vCPUs (AMD EPYC), summing to 48 s.", "r²SCAN+rVV10+SOC single point with band energies (44 atoms, 16 k-points, bands at 14 k-points): 18 s on 16 vCPUs (AMD EPYC).", "Together these used 55 vCPU-minutes."]}}